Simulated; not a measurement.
{"material": "amorphous Pb₄₆W₄₀Te₁₄ oxide", "nominal_atomic_percent": {"O": 65.99, "Pb": 15.65, "Te": 4.76, "W": 13.61}, "how_its_cells_were_made": "The learned potential PET-MAD-S 1.6 cooled 6 melts of about 102 atoms (starting temperature 3900 to 4300 K) at 85 to 94 K/ps, with its pressure corrected to DFT's, to 45% of their starting temperature, and then to 300 K in a few ps. VASP, in r²SCAN+rVV10 without spin, then relaxed each glass's atoms and volume at 0 K. Springs kept the hot anions from pairing. So fast a quench leaves more disorder than a real glass has, and the composition may really crystallise or unmix.", "cell": "Number 2 of 5. One cell's values scatter about the glass's.", "atoms_in_the_cell": {"O": 68, "Pb": 16, "Te": 5, "W": 14}, "structure": {"method": "A learned potential's quench, last relaxed in r²SCAN+rVV10 by our DFT code.", "cubic_cell_side_angstrom": 12.168, "positions_angstrom": {"O": [[12.01, 11.78, 11.63], [9.04, 8.85, 2.79], [6.04, 7.76, 9.73], [6.57, 4.51, 2.09], [10.96, 0.88, 3.5], [4.62, 10.1, 5.96], [9.08, 5.09, 6.36], [8.23, 6.14, 8.81], [5.12, 10.61, 9.29], [6.51, 7.9, 1.91], [8.91, 0.47, 1.8], [3.36, 3.37, 8.78], [8.28, 0.24, 4.51], [5.72, 1.84, 4.2], [0.55, 2.1, 5.24], [6.89, 2.83, 11.55], [4.73, 2.69, 1.97], [4.6, 8.38, 3.73], [5.92, 1.83, 8.91], [4.92, 9.75, 0.97], [9.61, 10.32, 12.14], [11.88, 9.24, 1.44], [8.22, 2.78, 3.01], [4.05, 2.18, 11.54], [4.33, 0.88, 6.78], [11.59, 2.96, 10.08], [10.91, 2.71, 7.39], [11.74, 9.54, 4.39], [11.25, 4.81, 4.76], [0.35, 5.96, 1.1], [0.77, 4.41, 6.71], [4.15, 6.72, 1.21], [11.66, 8.86, 10.84], [6.73, 10.22, 11.35], [5.98, 0.41, 0.96], [7.16, 5.73, 11.64], [1.69, 1.18, 7.57], [9.81, 2.75, 4.99], [3.01, 3.04, 5.62], [2.61, 8.86, 2.01], [8.89, 6.17, 1.91], [8.58, 3.14, 9.17], [7.0, 11.27, 6.81], [0.61, 10.69, 9.23], [6.6, 8.51, 6.94], [1.44, 4.69, 3.36], [3.75, 8.91, 10.88], [0.74, 11.31, 2.65], [8.0, 0.53, 10.22], [3.03, 0.42, 1.62], [7.1, 4.06, 4.95], [7.68, 6.95, 4.48], [2.13, 9.93, 6.99], [11.42, 6.96, 3.36], [10.14, 11.07, 9.46], [10.41, 5.04, 11.39], [3.6, 5.84, 10.4], [0.77, 5.36, 10.37], [5.89, 4.66, 9.24], [4.02, 11.74, 11.51], [11.03, 3.97, 2.23], [1.14, 7.5, 5.37], [4.63, 4.53, 4.07], [11.59, 8.88, 7.18], [8.65, 8.03, 10.82], [4.06, 5.93, 7.48], [1.65, 7.97, 8.96], [2.4, 0.26, 4.73]], "Pb": [[1.81, 10.64, 0.65], [11.78, 1.05, 8.85], [1.05, 1.41, 3.0], [4.38, 8.68, 8.08], [3.75, 1.12, 9.35], [2.67, 5.36, 5.39], [6.69, 1.34, 6.25], [2.67, 9.89, 4.65], [7.5, 10.79, 1.3], [8.59, 4.01, 0.84], [6.97, 6.01, 6.72], [1.89, 7.19, 11.21], [7.79, 10.55, 9.24], [10.53, 7.54, 0.3], [5.09, 4.75, 0.27], [10.25, 4.71, 8.77]], "Te": [[6.45, 9.88, 5.66], [11.23, 10.41, 2.71], [11.52, 7.78, 5.2], [12.08, 4.14, 11.47], [9.06, 4.46, 4.57]], "W": [[10.93, 10.52, 10.97], [4.32, 8.32, 1.97], [7.33, 2.15, 9.97], [12.08, 5.32, 2.73], [7.98, 7.43, 2.8], [7.46, 6.86, 10.26], [4.44, 1.27, 0.87], [2.75, 1.37, 6.12], [4.18, 4.93, 8.97], [0.89, 9.34, 8.12], [11.73, 3.39, 5.94], [4.91, 10.25, 11.07], [9.19, 1.23, 3.38], [5.93, 3.52, 3.53]]}}, "density": {"method": "The volume that VASP's r²SCAN+rVV10 gave after the learned potential's quench.", "known_error": "It was 4% from the measured density (root mean square) in 45 oxide glasses and dense films.", "g_per_cm3": 7.02}, "thermal_conductivity": {"method": "Calculated by the harmonic theory of Allen and Feldman, in r²SCAN+rVV10 without spin, by our plane-wave PAW DFT code. That relaxed the cell's atoms again at its volume, to 0.003 eV/Å, and found its force constants by perturbation theory, at 500 eV and Γ. They were interpolated to 4×4×4 wavevectors, with the long-ranged forces of the Born charges. A mode's diffusivity sums its couplings to the others by the heat flux, and we gave that sum's delta function a Gaussian's standard deviation of 0.78 meV, which is four spacings of the lower half of the modes. The modes have Bose–Einstein statistics, and the structure is frozen at every temperature. Anharmonicity, the long free paths of sound waves, any electrons' heat and a film's interfaces are left out.", "known_error": "It usually reads low, and it failed its check on films. For about 55 bulk oxide glasses at room temperature, it gave a median 0.8 of the measured value, and 0.65 to 1.1 for eight in ten. About a quarter of those were measured as diffusivities, which we multiplied by our own heat capacities. For 19 oxide and nitride films the median was 0.8 too, but that range was 0.5 to 1.6, and it predicted the changes between one laboratory's films no better than assuming none. In–Zn and In–Ga–Zn oxides read 0.45 to 0.75, and no oxide of Hf or Zr could be checked. Other temperatures are nearly unchecked, and the cold values can be much lower still, as Si₃N₄'s was at 100 K.", "at_300_k_w_per_m_k": 0.383, "along_x_y_and_z_at_300_k_w_per_m_k": [0.391, 0.361, 0.397], "by_temperature_w_per_m_k": {"100 K": 0.255, "150 K": 0.305, "200 K": 0.339, "250 K": 0.364, "300 K": 0.383, "400 K": 0.409, "500 K": 0.425, "600 K": 0.435}}, "dielectric_response": {"method": "Perturbation theory in r²SCAN+rVV10 by our DFT code, on a shifted 2×2×2 mesh, with the ions' part from the harmonic modes at Γ. One soft mode can dominate that part in a cell.", "known_error": "These weren't themselves checked against measurements. In 356 oxide cells both constants were a median 2% above those of a method in VASP, whose static constant erred by about 25% against measured oxides. That one was 1.6 to 1.8 times too high for five of nine films with much La or Zr, and only 0.4 to 0.6 of the four highest measured constants, those of Nb₂O₅, SrTa₂O₆, LaLuO₃ and a bismuth borate.", "electronic_dielectric_constant": 4.0, "static_dielectric_constant": 17.9, "mean_born_charges_e": {"O": -2.05, "Pb": 3.46, "Te": 3.7, "W": 4.69}}, "notes_on_the_results": {"remarks": ["One melt gave no relaxation. The relaxation stalled."]}, "run_times": ["r²SCAN+rVV10 relaxation, perturbation theory with a field and Allen–Feldman sums in our DFT code (103 atoms): 819 s on 16 vCPUs (AMD EPYC)."]}